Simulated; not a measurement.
{"material": "amorphous Si₉₀Y₁₀ oxynitride with 48% N", "nominal_atomic_percent": {"N": 29.34, "O": 31.79, "Si": 34.98, "Y": 3.89}, "how_its_cells_were_made": "The learned potential PET-MAD-S 1.6 cooled 6 melts of about 102 atoms (starting temperature 3300 to 4100 K) at 74 to 90 K/ps, with its pressure corrected to DFT's, to 45% of their starting temperature, and then to 300 K in a few ps. VASP, in r²SCAN+rVV10 without spin, then relaxed each glass's atoms and volume at 0 K. Springs kept the hot anions from pairing. So fast a quench leaves more disorder than a real glass has, and the composition may really crystallise or unmix.", "cells": 6, "density": {"method": "The volume that VASP's r²SCAN+rVV10 gave after the learned potential's quench.", "known_error": "It was 4% from the measured density (root mean square) in 45 oxide glasses and dense films.", "g_per_cm3": 2.97}, "thermal_conductivity": {"method": "Calculated by the harmonic theory of Allen and Feldman, in r²SCAN+rVV10 without spin, by our plane-wave PAW DFT code. That relaxed each cell's atoms again at its volume, to 0.003 eV/Å, and found its force constants by perturbation theory, at 500 eV and Γ. They were interpolated to 4×4×4 wavevectors, with the long-ranged forces of the Born charges. A mode's diffusivity sums its couplings to the others by the heat flux, and we gave that sum's delta function a Gaussian's standard deviation of 1.6 meV, which is four spacings of the lower half of the modes. The modes have Bose–Einstein statistics, and the structure is frozen at every temperature. Anharmonicity, the long free paths of sound waves, any electrons' heat and a film's interfaces are left out.", "known_error": "It usually reads low, and it failed its check on films. For about 55 bulk oxide glasses at room temperature, it gave a median 0.8 of the measured value, and 0.65 to 1.1 for eight in ten. About a quarter of those were measured as diffusivities, which we multiplied by our own heat capacities. For 19 oxide and nitride films the median was 0.8 too, but that range was 0.5 to 1.6, and it predicted the changes between one laboratory's films no better than assuming none. In–Zn and In–Ga–Zn oxides read 0.45 to 0.75, and no oxide of Hf or Zr could be checked. Other temperatures are nearly unchecked, and the cold values can be much lower still, as Si₃N₄'s was at 100 K.", "numerical_tests": "In tests on three to fourteen oxide cells each, other k-points, a higher cutoff or HSE06 moved the value at 300 K by under 2%. Twice the atoms moved Al₂O₃'s by 2%, and SiO₂'s by −1 ± 8%. VASP's force constants, with our own sum, agreed within 3% in two cells.", "at_300_k_w_per_m_k": 1.02, "its_standard_error_over_the_cells": 0.02, "by_cell_at_300_k_w_per_m_k": {"1": 1.01, "2": 0.978, "3": 1.04, "4": 1.01, "5": 0.992, "6": 1.08}, "thermal_diffusivity_at_300_k_mm2_per_s": 0.528, "by_temperature_w_per_m_k": {"100 K": 0.416, "150 K": 0.635, "200 K": 0.801, "250 K": 0.925, "300 K": 1.02, "400 K": 1.15, "500 K": 1.23, "600 K": 1.28}}, "minimum_thermal_conductivity": {"method": "Cahill and Pohl's formula, for comparison, with the speeds of sound from Voigt's averages of VASP's r²SCAN+rVV10 elastic constants. For those a learned potential proposed how the ions follow a strain.", "known_error": "For about 75 oxides and nitrides, the value at 300 K was a median 1.0 times the measured one, and 0.7 to 1.6 for eight in ten. Such cells' Young's moduli average about a fifth under the measured ones, so the speeds are probably a tenth low.", "longitudinal_and_transverse_speeds_km_per_s": [7.62, 4.37], "at_300_k_w_per_m_k": 1.3, "at_high_temperature_w_per_m_k": 1.7}, "thermodynamics": {"method": "Our harmonic sums over the same r²SCAN+rVV10 modes of our DFT code, at constant volume.", "known_error": "They weren't checked against measurements. They leave out anharmonicity, expansion, the glass transition and the configurational entropy.", "heat_capacity_j_per_g_k": {"100 K": 0.197, "150 K": 0.335, "200 K": 0.457, "250 K": 0.562, "300 K": 0.65, "400 K": 0.783, "500 K": 0.871, "600 K": 0.93}, "vibrational_entropy_at_300_k_j_per_k_and_mole_of_atoms": 12.4, "zero_point_energy_mev_per_atom": 104.0}, "vibrations": {"method": "Our sums over the same harmonic r²SCAN+rVV10 modes and Allen–Feldman diffusivities of our DFT code, with the cells pooled. A participation ratio is 1 where all atoms share a mode's energy equally.", "known_error": "They weren't checked against measurements. In four cells of various glasses, VASP's wavenumbers agreed within about 5 cm⁻¹ (root mean square). So small a cell describes the lowest band poorly, and overstates a localised mode's participation ratio.", "columns": ["per cent of the modes", "their mean diffusivity in mm²/s", "per cent of the conductivity at 300 K", "their mean participation ratio at Γ", "per cent of the infrared intensity at Γ, by the Born charges of every cell"], "by_wavenumber_per_cm": {"0 to 100": [3.0, 1.13, 10.9, 0.19, 0.2], "100 to 200": [10.5, 0.685, 22.3, 0.34, 1.0], "200 to 300": [12.0, 0.615, 21.3, 0.46, 1.7], "300 to 400": [13.1, 0.556, 18.7, 0.48, 4.0], "400 to 500": [11.9, 0.448, 11.9, 0.46, 8.0], "500 to 600": [7.8, 0.362, 5.3, 0.4, 5.0], "600 to 700": [7.0, 0.318, 3.4, 0.33, 5.7], "700 to 800": [7.9, 0.247, 2.4, 0.3, 10.1], "800 to 900": [6.8, 0.191, 1.2, 0.23, 19.1], "900 to 1000": [7.3, 0.195, 1.0, 0.19, 23.1], "1000 to 1100": [7.0, 0.243, 0.9, 0.19, 14.3], "1100 to 1200": [4.5, 0.246, 0.5, 0.12, 6.5], "1200 to 1300": [0.9, 0.116, 0.0, 0.06, 1.1], "1300 to 1400": [0.1, 0.024, 0.0, 0.02, 0.3]}}, "dielectric_response": {"method": "Perturbation theory in r²SCAN+rVV10 by our DFT code, on a shifted 2×2×2 mesh, with the ions' part from the harmonic modes at Γ. One soft mode can dominate that part in a cell, so these are medians over every cell.", "known_error": "These weren't themselves checked against measurements. In 356 oxide cells both constants were a median 2% above those of a method in VASP, whose static constant erred by about 25% against measured oxides. That one was 1.6 to 1.8 times too high for five of nine films with much La or Zr, and only 0.4 to 0.6 of the four highest measured constants, those of Nb₂O₅, SrTa₂O₆, LaLuO₃ and a bismuth borate.", "electronic_dielectric_constant": 3.18, "static_dielectric_constant": 7.15, "mean_born_charges_e": {"N": -2.26, "O": -1.92, "Si": 3.23, "Y": 3.56}}, "run_times": ["r²SCAN+rVV10 relaxation, perturbation theory with a field and Allen–Feldman sums in our DFT code, 6 runs (100 to 103 atoms): 374 to 515 s each on 16 vCPUs (AMD EPYC)."]}